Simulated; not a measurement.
{"formula": "LaCuW2O8", "space_group": "P-1", "property": "phonon spectrum", "method": {"name": "harmonic phonons by finite displacements in r²SCAN", "program": "Our DFT code for the forces and phonopy 4.13 for the dynamical matrices, with our own scripts for the force constants, their interpolation and the sums", "known_error": "In our tests of r²SCAN, 11 of 136 crystals with a measured structure had an imaginary mode, and in 7 crystals whose lowest mode was at 20i to 73i cm⁻¹, VASP's lay within 9 cm⁻¹ of it. Those tests had phonopy's usual interpolation, and not this one, which hasn't been tested against measurement. It's least sure for the softest sound waves, which it can make too stiff or too soft, above all in layers, chains or molecules."}, "notes": ["The force constants are from frozen waves at 8 distinct wavevectors, on a superlattice that is at least 9 Å across.", "The LO–TO splitting is from Born charges and ε∞ found by perturbation theory in our DFT code with r²SCAN.", "The optical frequencies at Γ are without the shift of the longitudinal modes.", "The zone's boundary is listed only where a wave doubles the cell.", "A negative frequency is an imaginary one.", "Wavevectors q are in the reciprocal axes of the conventional cell.", "The values leave out spin–orbit coupling.", "The remaining notes are on the crystal's structure and ground state.", "A crystal with this formula and space group has been made, but this one began from another, predicted structure, and needn't have the same arrangement of atoms.", "r²SCAN binds monovalent Cu in oxides too weakly against divalent Cu and the metal, by about 0.1 eV for each Cu atom in our test against measurement. So it makes Cu₂O unstable against CuO and Cu, though the real one is stable.", "r²SCAN puts Cu's and Ag's filled d levels too high, so such a compound's gap is typically 0.8 to 1.5 eV too narrow, and can close."], "caution": "Some of these results are doubtful; see the notes after them.", "values": {"has_imaginary_modes": true, "most_imaginary_frequency_cm-1": -52, "most_imaginary_at": "q = (1/2, 0, 1/2)", "highest_frequency_cm-1": 921, "optical_frequencies_at_gamma_cm-1": [54, 70, 100, 102, 122, 124, 126, 146, 187, 202, 204, 220, 221, 250, 264, 291, 294, 317, 327, 370, 389, 410, 460, 476, 560, 585, 660, 745, 781, 782, 787, 873, 908], "highest_longitudinal_frequency_at_gamma_cm-1": 921, "frequencies_at_zone_boundary_cm-1": {"q = (1/2, 0, 1/2)": [-52, 45, 64, 84, 93, 98, 104, 111, 119, 140, 165, 182, 188, 200, 220, 246, 253, 260, 290, 298, 340, 353, 364, 370, 474, 481, 491, 553, 609, 639, 748, 783, 784, 839, 883, 896], "q = (1/2, 1/2, 0)": [-48, 56, 67, 80, 84, 105, 109, 120, 137, 140, 168, 189, 190, 204, 229, 254, 260, 275, 284, 304, 323, 325, 379, 381, 411, 465, 516, 553, 639, 658, 770, 774, 786, 806, 881, 898], "q = (1/2, 1/2, 1/2)": [-37, 52, 58, 58, 95, 97, 105, 128, 144, 148, 167, 180, 192, 211, 224, 238, 251, 269, 280, 309, 327, 336, 363, 383, 420, 424, 506, 558, 620, 676, 767, 783, 785, 802, 876, 911], "q = (0, 1/2, 0)": [-29, 51, 57, 67, 76, 95, 104, 115, 125, 142, 156, 174, 189, 215, 243, 246, 268, 269, 287, 296, 315, 335, 368, 387, 416, 484, 495, 558, 606, 647, 730, 753, 801, 874, 887, 908], "q = (1/2, 0, 0)": [-15, 44, 59, 68, 87, 96, 113, 119, 143, 154, 159, 169, 176, 189, 215, 247, 254, 258, 296, 297, 326, 332, 369, 394, 415, 478, 486, 561, 614, 662, 750, 766, 814, 848, 884, 886], "q = (0, 0, 1/2)": [15, 37, 64, 66, 67, 89, 92, 109, 132, 140, 153, 196, 199, 211, 220, 225, 246, 276, 290, 298, 316, 352, 360, 389, 447, 475, 516, 556, 614, 639, 776, 777, 797, 798, 905, 913], "q = (0, 1/2, 1/2)": [20, 42, 56, 62, 87, 89, 100, 111, 128, 134, 146, 187, 194, 209, 214, 249, 271, 277, 287, 306, 319, 353, 359, 378, 412, 422, 495, 562, 621, 665, 732, 781, 795, 856, 878, 908]}, "dispersion_cm-1": {"(ζ, 0, 0)": {"ζ = 0": [0, 0, 0, 54, 76, 100, 103, 122, 125, 144, 146, 187, 204, 211, 221, 233, 250, 265, 291, 316, 317, 362, 370, 394, 411, 476, 481, 560, 623, 660, 746, 781, 787, 863, 873, 908], "ζ = 1/4*": [19, 31, 48, 60, 83, 101, 107, 119, 130, 135, 163, 178, 188, 202, 222, 239, 253, 261, 292, 309, 327, 341, 373, 393, 414, 479, 482, 560, 618, 661, 747, 777, 792, 860, 877, 899], "ζ = 5/12*": [-15, 44, 56, 67, 88, 98, 112, 120, 139, 148, 161, 172, 177, 191, 216, 246, 254, 258, 294, 301, 328, 332, 370, 394, 415, 478, 486, 561, 614, 662, 749, 768, 809, 851, 882, 889], "ζ = 1/2": [-15, 44, 59, 68, 87, 96, 113, 119, 143, 154, 159, 169, 176, 189, 215, 247, 254, 258, 296, 297, 326, 332, 369, 394, 415, 478, 486, 561, 614, 662, 750, 766, 814, 848, 884, 886]}, "(0, ζ, 0)": {"ζ = 0": [0, 0, 0, 54, 70, 100, 103, 122, 126, 146, 155, 192, 202, 204, 221, 234, 250, 265, 291, 294, 317, 336, 370, 389, 443, 461, 476, 560, 590, 660, 749, 781, 787, 867, 892, 908], "ζ = 1/4*": [25, 37, 47, 64, 77, 94, 105, 110, 124, 138, 158, 189, 192, 213, 229, 240, 257, 270, 289, 294, 316, 336, 369, 389, 433, 465, 489, 559, 598, 653, 738, 770, 794, 871, 890, 908], "ζ = 1/2": [-29, 51, 57, 67, 76, 95, 104, 115, 125, 142, 156, 174, 189, 215, 243, 246, 268, 269, 287, 296, 315, 335, 368, 387, 416, 484, 495, 558, 606, 647, 730, 753, 801, 874, 887, 908]}, "(0, 0, ζ)": {"ζ = 0": [0, 0, 0, 54, 76, 100, 102, 122, 125, 140, 146, 196, 204, 212, 221, 222, 250, 268, 291, 302, 317, 328, 370, 389, 439, 476, 489, 560, 613, 660, 774, 781, 787, 807, 908, 909], "ζ = 1/4*": [24, 34, 45, 55, 70, 91, 105, 110, 131, 142, 146, 196, 203, 211, 219, 225, 248, 271, 291, 300, 316, 339, 367, 389, 444, 476, 500, 558, 613, 651, 775, 780, 790, 805, 905, 912], "ζ = 1/2": [15, 37, 64, 66, 67, 89, 92, 109, 132, 140, 153, 196, 199, 211, 220, 225, 246, 276, 290, 298, 316, 352, 360, 389, 447, 475, 516, 556, 614, 639, 776, 777, 797, 798, 905, 913]}}, "density_of_states": {"bin_width_cm-1": 50, "percent_of_modes": [3, 11, 12, 8, 8, 9, 7, 6, 3, 4, 1, 3, 3, 2, 1, 6, 3, 4, 2], "percent_imaginary": 1.7}, "mean_frequency_cm-1": null, "zero_point_energy_meV_per_atom": null, "vibrational_entropy_J_per_K_mol_atoms": null, "isochoric_heat_capacity_J_per_K_mol_atoms": null}, "structure": {"cell": {"a": 4.969, "b": 6.058, "c": 6.368, "alpha": 109.22, "beta": 92.69, "gamma": 110}, "sites": [["La", "1a", 0, 0, 0], ["Cu", "1f", 0.5, 0, 0.5], ["W", "2i", 0.2441, 0.477, 0.6627], ["O", "2i", 0.022, 0.6854, 0.6568], ["O", "2i", 0.0174, 0.2599, 0.7705], ["O", "2i", 0.4694, 0.299, 0.5217], ["O", "2i", 0.4863, 0.7207, 0.9109]], "relaxed_in": "r²SCAN", "starting_structure": "a calculated one from the Alexandria database"}, "ground_state": {"method": "r²SCAN", "program": "our DFT code", "energy_above_hull_meV_per_atom": 26, "magnetic_order": "none"}, "notes_on_the_results": {"notes": ["For the interpolation, each force constant, apart from the dipoles' part, which is summed by Ewald's method, is shared among its pair's periodic images, with weights that fall as the seventh power of their distance, and the shares are then adjusted to meet Born and Huang's conditions of rotational invariance and zero stress. That leaves the modes at the superlattice's own wavevectors as they were calculated.", "There are imaginary modes at 5 of the 8 wavevectors that were calculated. The lowest calculated mode is 52i cm⁻¹ at q = (1/2, 0, 1/2). It has 58% of its kinetic energy on La, 24% on O and 15% on W. So the crystal would distort at 0 K, unless zero-point motion prevents it. Heat can make such a structure stable, which harmonic phonons can't show.", "The sums over the modes don't count as values, since they need every mode to be real. With every imaginary mode, which is 1.7% of all, taken as a real one of the same size, the sums over the zone give a mean frequency of 355 cm⁻¹, a zero-point energy of 66.0 meV per atom, and at 298 K an entropy of 23.8 and a heat capacity of 19.0 J/(K·mol of atoms). The lowest gap in the spectrum runs from 394 to 410 cm⁻¹.", "The dispersion's lines are in the reciprocal axes of the conventional cell, and run from Γ up to the wave that doubles the primitive cell. A point with * is interpolated, which is least sure for the lowest branches, and can make a real mode imaginary, or an imaginary one real. At ζ = 0 the longitudinal modes have their shift for that direction. On a superlattice under 10 Å across, a low mode with * can be off by half or more, as one was in our test of HfVGe.", "The remaining notes are on the crystal's structure and ground state.", "Another structure of this formula, a measured one (COD 2002489) in space group P-1 too but with its atoms arranged differently, lies 13 meV per atom below the crystal."]}, "run_times": {"this_property": ["Our DFT code, r²SCAN single point, 178 runs: from 7 s (12 atoms, 192 k-points) to 59 s (24 atoms, 96 k-points) on 16 vCPUs, summing to 81 min.", "Our DFT code, r²SCAN DFPT permittivity and Born charges with their ground state (12 atoms, 120 k-points, further k-points of its own for the field's response): 19 s on 16 vCPUs (AMD EPYC).", "phonopy, phonon spectrum and thermal properties from given force constants (12 atoms): 15 s on 4 vCPUs (Intel Xeon).", "phonopy, phonon spectrum and thermal properties from given force constants (12 atoms): 46 s on 1 vCPU (Intel Xeon).", "phonopy, phonon density of states from given force constants (12 atoms): 18 s on 1 vCPU (Intel Xeon).", "phonopy, phonon dispersion from given force constants (12 atoms): 1 s on 1 vCPU (Intel Xeon).", "Together these used 22 vCPU-hours."]}}